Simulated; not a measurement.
{"material": "amorphous SiO₂/largely crystalline HfO₂ with an oxide layer of La", "family": "dipole layers between amorphous silica and largely crystalline hafnia", "design": {"dopant": "La", "codopant": null, "share": 50}, "added_cations_1e14_per_cm2": {"La": 7.26}, "method": "Learned potentials made this structure. NEP89 quenched the two films, and PET-MAD relaxed them, and then, with every mass set to 25 u, melted the middle of the stack at 5000 K, held it at 3200 K for 4.5 ps, cooled it to 1400 K in 9 ps and then to 100 K, and relaxed it. r²SCAN at 500 eV (PAW, Γ point, dipole correction) then relaxed it for up to 12 steps, towards 0.12 eV/Å. Atoms tagged 0 stayed where the potentials put them, and those tagged 2 moved as one body. The undoped stacks' and crystalline oxides' values were calculated beforehand in the DFT code, with the same PAW files. A threshold shift is the vacuum step of a blank, which is the same stack with a layer of HfO₂, less this stack's.", "check_against_measurements": "This method missed its check: for six elements, differences between mean shifts were 0.32 V off, where 0.25 was allowed and predicting no change gives 0.44. That supports a large change's direction, and not its size. The other quantities are unchecked.", "limits": "There is no silicon channel, gate metal or fixed charge, and the layer was put at the interface by hand. The potentials have no explicit long-range electrostatics. PET-MAD's energies favour large dipoles more than r²SCAN's do, so it probably exaggerates differences between layers. The slab's free faces can set its gap. The melt's height is fixed by an assumed volume for each oxide, which the added thickness mostly repeats.", "note": "This is one small glass. Its step scatters from glass to glass by 0.6 to 1.2 V, depending on the layer, so only the mean of many is a prediction. A state's shares are as the DFT code divides it among the atoms, and another division would give other shares.", "zero_of_the_shifts": "The blank only adds HfO₂ to HfO₂, which should shift nothing, yet its vacuum step lies 0.26 ± 0.05 V from that of the stack with no layer, for an unknown cause. So the zero of these shifts is unsure by about that much, and those from the blank were mostly more negative than the measured ones.", "threshold_shift_of_all_cells_V": {"mean": -0.573, "standard_error": 0.06, "cells": 127, "mean_from_the_stack_with_no_layer": -0.309}, "r2SCAN": {"vacuum_step_hafnia_less_silica_eV": -1.326, "slab_gap_eV": 3.932, "highest_filled_state_shares": {"Si": 0.02, "O": 0.94, "Hf": 0.0, "La": 0.03}, "lowest_empty_state_shares": {"Si": 0.0, "O": 0.39, "Hf": 0.59, "La": 0.01}, "threshold_shift_V": -0.183, "largest_force_left_eV_per_angstrom": 0.087, "dopants": {"La": {"effective_coordination_number": 5.37, "oxygen_bond_angstrom": 2.436, "share_of_its_oxygens_on_Si": 0.74, "share_of_its_oxygens_on_Hf": 0.44}}, "Si_O_Si_bridges": 37, "oxygens_on_one_Si": 23, "O_O_bonds": 0}, "structure_from_the_learned_potentials": {"cell_angstrom": [10.5, 10.5, 30.0], "elements": "Si O O O O O O Si O Si O O Si O Si Si O O O O O O O Si O Si Si Si O Si O O Si O Si O O O Si Si O O O O O O Si Si O O O O O O Si Si O O O O O Si Si O O O O Si O Si O Si O Hf Hf O Hf Hf Hf O O Hf Hf O O Hf Hf O Hf O O O O O O O Hf O Hf Hf O O O Hf O O O O O O Hf O O Hf O O O Hf O O O Hf O O O Hf O Hf O O O O O O O Hf Hf O Hf Hf O O O O O O La O O La O O La O O La La O La O O O La La", "tags": "00010101010100010110011010101001110000010110100111100011001011001011111012222121222122121121212221111221221122111111122222211221112121211221211111111111111111111111", "positions_angstrom": [[4.192, 7.309, 6.454], [10.113, 2.678, 7.13], [5.676, 0.878, 5.332], [4.219, 5.204, 12.463], [7.445, 2.252, 6.838], [6.976, 8.872, 12.094], [2.158, 2.069, 6.609], [5.884, 9.716, 11.223], [2.629, 6.923, 6.227], [4.907, 0.906, 13.712], [1.363, 6.406, 8.555], [2.277, 5.627, 10.832], [7.486, 5.762, 8.789], [6.693, 7.176, 8.676], [5.198, 10.013, 6.151], [8.242, 0.336, 9.947], [8.448, 8.192, 6.588], [7.745, 5.334, 10.336], [1.061, 8.034, 10.72], [10.499, 6.681, 6.187], [5.989, 3.708, 5.464], [3.67, 3.46, 10.419], [9.551, 3.299, 14.083], [3.377, 1.341, 7.404], [1.05, 4.908, 13.838], [1.363, 6.176, 6.927], [9.996, 10.014, 14.567], [5.959, 2.256, 6.214], [7.154, 2.765, 17.071], [1.162, 3.162, 7.29], [6.44, 9.789, 7.173], [9.075, 5.525, 12.742], [1.149, 6.534, 10.139], [9.136, 0.112, 11.249], [8.837, 1.728, 7.435], [5.156, 6.067, 6.095], [8.263, 9.516, 8.991], [6.666, 4.734, 7.835], [5.213, 7.354, 9.292], [9.094, 4.874, 11.197], [4.788, 8.552, 5.548], [7.565, 0.914, 19.351], [4.77, 5.961, 10.01], [4.737, 2.256, 7.315], [6.671, 0.415, 10.436], [1.644, 3.34, 8.846], [6.424, 5.077, 6.24], [6.417, 4.113, 17.394], [7.019, 5.559, 16.978], [4.73, 10.304, 12.166], [6.019, 1.82, 12.943], [8.926, 6.031, 8.105], [8.643, 1.626, 9.043], [3.774, 10.405, 6.82], [4.169, 2.892, 16.076], [4.101, 6.532, 13.437], [4.245, 7.67, 8.052], [7.83, 5.786, 5.74], [5.127, 8.653, 10.244], [1.404, 4.589, 6.604], [0.266, 9.347, 13.268], [9.924, 4.862, 14.046], [8.938, 6.659, 6.595], [8.978, 0.225, 6.823], [1.836, 1.743, 11.226], [2.813, 1.052, 8.902], [10.21, 5.883, 10.554], [2.474, 2.389, 9.91], [5.077, 1.93, 15.197], [3.763, 5.022, 10.9], [5.638, 6.979, 13.983], [8.029, 9.513, 7.38], [5.032, 4.3, 16.397], [9.528, 1.514, 24.241], [4.28, 9.347, 23.14], [0.781, 7.908, 24.664], [6.029, 1.512, 24.242], [2.668, 0.086, 20.539], [9.528, 6.763, 24.24], [4.22, 2.111, 17.529], [2.53, 8.23, 22.848], [7.778, 9.35, 23.143], [2.529, 6.76, 24.237], [4.213, 4.232, 20.992], [0.776, 5.467, 24.607], [0.779, 4.096, 23.138], [9.574, 5.782, 20.449], [7.774, 5.47, 24.613], [2.443, 5.521, 20.605], [9.294, 7.448, 19.372], [7.78, 2.662, 24.667], [0.369, 0.908, 14.735], [6.029, 2.982, 22.852], [2.581, 9.267, 18.963], [7.78, 7.911, 24.668], [4.278, 7.908, 24.666], [7.777, 4.1, 23.141], [3.596, 6.1, 14.938], [4.538, 8.158, 19.065], [6.127, 0.104, 20.431], [7.747, 9.552, 21.086], [2.529, 2.98, 22.846], [4.277, 2.659, 24.666], [5.386, 6.525, 16.07], [7.774, 0.22, 24.616], [9.517, 0.261, 22.656], [8.651, 7.818, 14.12], [3.248, 0.941, 13.715], [0.781, 2.658, 24.665], [2.524, 0.256, 22.655], [3.92, 2.915, 19.362], [6.674, 8.114, 16.152], [0.803, 9.719, 20.963], [6.911, 8.671, 14.161], [5.509, 9.879, 18.611], [2.429, 4.335, 18.913], [0.734, 4.343, 21.034], [0.779, 9.346, 23.139], [9.528, 8.234, 22.852], [6.024, 0.259, 22.656], [0.776, 0.217, 24.609], [4.279, 4.097, 23.139], [2.525, 5.506, 22.654], [4.516, 1.422, 20.499], [7.767, 4.892, 20.897], [6.029, 6.76, 24.24], [6.023, 5.509, 22.654], [5.915, 5.563, 20.478], [4.339, 9.398, 20.968], [3.99, 6.727, 20.398], [4.279, 0.217, 24.611], [0.49, 2.501, 17.339], [6.03, 8.233, 22.852], [9.936, 2.022, 20.283], [9.516, 5.51, 22.655], [0.501, 3.188, 19.164], [9.308, 0.222, 20.32], [9.528, 2.984, 22.852], [2.529, 1.511, 24.239], [0.662, 8.294, 19.153], [4.278, 5.466, 24.61], [9.821, 5.603, 15.493], [6.262, 7.147, 19.421], [1.006, 6.882, 20.563], [10.199, 10.037, 18.635], [9.261, 3.321, 11.271], [9.367, 8.144, 11.912], [10.173, 9.306, 16.009], [8.385, 10.413, 14.368], [2.4, 9.665, 12.025], [3.332, 7.751, 12.794], [5.615, 10.186, 14.629], [1.68, 5.429, 16.219], [4.124, 7.157, 17.398], [2.705, 3.253, 15.577], [6.528, 0.624, 16.853], [1.512, 2.584, 13.496], [5.71, 4.158, 18.9], [8.212, 1.866, 12.812], [2.171, 1.735, 19.497], [0.878, 7.229, 17.501], [9.879, 4.798, 18.789], [8.956, 7.257, 16.798], [1.181, 0.528, 16.952]]}, "structure_after_r2SCAN": {"cell_angstrom": [10.5, 10.5, 30.0], "elements": "Si O O O O O O Si O Si O O Si O Si Si O O O O O O O Si O Si Si Si O Si O O Si O Si O O O Si Si O O O O O O Si Si O O O O O O Si Si O O O O O Si Si O O O O Si O Si O Si O Hf Hf O Hf Hf Hf O O Hf Hf O O Hf Hf O Hf O O O O O O O Hf O Hf Hf O O O Hf O O O O O O Hf O O Hf O O O Hf O O O Hf O O O Hf O Hf O O O O O O O Hf Hf O Hf Hf O O O O O O La O O La O O La O O La La O La O O O La La", "tags": "00010101010100010110011010101001110000010110100111100011001011001011111012222121222122121121212221111221221122111111122222211221112121211221211111111111111111111111", "positions_angstrom": [[4.192, 7.309, 6.454], [10.113, 2.678, 7.13], [5.676, 0.878, 5.332], [4.159, 5.262, 12.463], [7.445, 2.252, 6.838], [6.924, 8.887, 12.053], [2.158, 2.069, 6.609], [5.845, 9.749, 11.184], [2.629, 6.923, 6.227], [4.813, 1.048, 13.634], [1.363, 6.406, 8.555], [2.228, 5.647, 10.828], [7.486, 5.762, 8.789], [6.693, 7.176, 8.676], [5.198, 10.013, 6.151], [8.237, 0.336, 9.941], [8.448, 8.192, 6.588], [7.734, 5.294, 10.32], [1.037, 8.103, 10.669], [10.499, 6.681, 6.187], [5.989, 3.708, 5.464], [3.641, 3.482, 10.436], [9.358, 3.359, 14.086], [3.377, 1.341, 7.404], [0.882, 4.976, 13.799], [1.363, 6.176, 6.927], [9.932, 10.092, 14.486], [5.959, 2.256, 6.214], [6.903, 2.952, 17.057], [1.162, 3.162, 7.29], [6.44, 9.789, 7.173], [8.947, 5.587, 12.726], [1.126, 6.59, 10.132], [9.121, 0.127, 11.246], [8.837, 1.728, 7.435], [5.156, 6.067, 6.095], [8.263, 9.516, 8.991], [6.666, 4.734, 7.835], [5.213, 7.354, 9.292], [9.095, 4.922, 11.197], [4.788, 8.552, 5.548], [7.227, 1.113, 19.299], [4.75, 5.972, 10.012], [4.737, 2.256, 7.315], [6.661, 0.441, 10.412], [1.644, 3.34, 8.846], [6.424, 5.077, 6.24], [6.148, 4.291, 17.357], [6.755, 5.743, 16.974], [4.701, 10.37, 12.116], [5.884, 1.996, 12.867], [8.926, 6.031, 8.105], [8.643, 1.626, 9.043], [3.774, 10.405, 6.82], [3.968, 3.027, 16.008], [4.0, 6.63, 13.374], [4.245, 7.67, 8.052], [7.83, 5.786, 5.74], [5.111, 8.682, 10.201], [1.404, 4.589, 6.604], [0.242, 9.312, 13.282], [9.763, 4.91, 14.039], [8.938, 6.659, 6.595], [8.978, 0.225, 6.823], [1.782, 1.751, 11.183], [2.813, 1.052, 8.902], [10.168, 5.988, 10.575], [2.47, 2.397, 9.9], [4.89, 2.075, 15.137], [3.721, 5.054, 10.899], [5.507, 7.109, 13.952], [8.029, 9.513, 7.38], [4.785, 4.457, 16.332], [9.177, 1.71, 24.161], [3.929, 9.544, 23.06], [0.431, 8.105, 24.585], [5.678, 1.709, 24.162], [2.331, 0.288, 20.459], [9.177, 6.96, 24.16], [3.984, 2.264, 17.474], [2.179, 8.427, 22.768], [7.427, 9.547, 23.064], [2.179, 6.957, 24.157], [3.851, 4.414, 20.912], [0.425, 5.664, 24.527], [0.428, 4.293, 23.059], [9.226, 5.975, 20.366], [7.423, 5.666, 24.534], [2.085, 5.701, 20.521], [8.972, 7.642, 19.284], [7.429, 2.859, 24.588], [0.288, 0.993, 14.609], [5.679, 3.179, 22.772], [2.25, 9.486, 18.876], [7.43, 8.108, 24.588], [3.928, 8.105, 24.586], [7.427, 4.296, 23.062], [3.42, 6.267, 14.864], [4.201, 8.344, 18.994], [5.792, 0.298, 20.361], [7.403, 9.741, 21.011], [2.178, 3.177, 22.767], [3.926, 2.856, 24.586], [5.176, 6.724, 16.026], [7.423, 0.417, 24.536], [9.166, 0.458, 22.577], [8.5, 7.858, 14.175], [3.162, 1.049, 13.596], [0.431, 2.855, 24.585], [2.174, 0.453, 22.575], [3.588, 3.104, 19.274], [6.475, 8.302, 16.113], [0.468, 9.908, 20.89], [6.807, 8.792, 14.119], [5.198, 10.054, 18.546], [2.094, 4.525, 18.805], [0.395, 4.522, 20.95], [0.429, 9.543, 23.06], [9.177, 8.431, 22.772], [5.674, 0.456, 22.576], [0.425, 0.414, 24.529], [3.928, 4.294, 23.059], [2.175, 5.702, 22.575], [4.168, 1.608, 20.412], [7.417, 5.087, 20.83], [5.678, 6.957, 24.161], [5.672, 5.706, 22.574], [5.566, 5.747, 20.404], [3.992, 9.588, 20.894], [3.618, 6.91, 20.292], [3.929, 0.414, 24.532], [0.177, 2.701, 17.251], [5.679, 8.43, 22.773], [9.612, 2.191, 20.196], [9.166, 5.706, 22.575], [0.148, 3.377, 19.069], [8.984, 0.396, 20.237], [9.178, 3.181, 22.772], [2.178, 1.708, 24.159], [0.342, 8.463, 19.085], [3.928, 5.663, 24.53], [9.67, 5.658, 15.479], [5.923, 7.362, 19.418], [0.656, 7.072, 20.513], [9.871, 10.213, 18.563], [9.401, 3.392, 11.296], [9.325, 8.174, 11.928], [10.028, 9.459, 15.969], [8.339, 10.464, 14.17], [2.341, 9.768, 11.962], [3.266, 7.825, 12.656], [5.558, 10.365, 14.566], [1.523, 5.574, 16.174], [3.861, 7.356, 17.309], [2.491, 3.345, 15.519], [6.276, 0.792, 16.832], [1.381, 2.687, 13.387], [5.385, 4.348, 18.837], [8.084, 1.959, 12.734], [1.837, 1.932, 19.402], [0.632, 7.338, 17.493], [9.505, 4.975, 18.727], [8.751, 7.354, 16.695], [0.934, 0.727, 16.918]]}, "run_times": ["melt and quench of 2 cells with the learned potential PET-MAD, 64 runs (164 atoms): 2,375 to 5,383 s each on 4 vCPUs (AMD EPYC, Intel Xeon).", "r²SCAN relaxation, 128 runs (164 atoms): 133 to 978 s each on 16 vCPUs (AMD EPYC, Intel Xeon).", "HSE06 single point, 4 runs (164 atoms): 462 to 799 s each on 16 vCPUs (AMD EPYC, Intel Xeon)."]}